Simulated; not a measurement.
{"formula": "Ta4CoP", "space_group": "P4/mcc", "property": "phonon-limited electrical resistivity", "method": {"name": "Harmonic phonons and their coupling to the electrons by linear response in PBEsol, with spin–orbit coupling, and then the Boltzmann equation, whose result our own script scales to the converged plasma energy", "program": "dft", "known_error": "In our tests on 16 heavy metals it gave 0.6 to 1.3 times the measured resistivities, and typically 0.85 times."}, "notes": ["The mesh of phonons stands for a supercell 12 Å wide. The electrons' smearing of 0.4 eV, with which the phonons were calculated, can hide a weak charge-density wave. For the sums over the Fermi surface, the phonons and their coupling were interpolated onto a much denser mesh.", "The resistivity that is given without an axis is the inverse of the conductivity's mean over directions, the mean free path is a mean too, and the plasma energy a root mean square.", "In our tests on 19 superconductors, which were without spin–orbit coupling, λ in PBEsol missed the value inferred from experiment by a factor of 1.4 on average.", "It's in PBEsol since we don't run r²SCAN's linear response with spin–orbit coupling.", "The remaining notes are on the crystal's structure and ground state.", "A real form can lie above another if it is made at high pressure or temperature. DFT can also misrank two forms, as r²SCAN puts rutile above anatase, and hcp Co above bcc.", "r²SCAN puts the magnetic metals Cr, Fe and Co too low in energy beside many of their compounds, so one that has been made can seem unstable, most of all where that element is among its competing phases."], "caution": "Some of these results are doubtful; see the notes after them.", "structure": {"cell": {"a": 6.109, "c": 4.967}, "sites": [["Ta", "8m", 0.1566, 0.3319, 0], ["Co", "2a", 0, 0, 0.25], ["P", "2c", 0.5, 0.5, 0.25]], "relaxed_in": "r²SCAN", "starting_structure": "a calculated one from the Materials Project"}, "values": {"resistivity_300K_microohm_cm": 150, "resistivity_by_axis_300K_microohm_cm": {"a": 160, "c": 130}, "resistivity_rise_300K_percent_per_K": 0.37, "resistivity_77K_microohm_cm": 23, "resistivity_of_8nm_wire_along_best_of_three_axes_300K_microohm_cm": 170, "current_weighted_mean_free_path_300K_nm": 3.7, "drude_lifetime_300K_fs": 14, "electronic_thermal_conductivity_by_wiedemann_franz_300K_W_per_m_K": 4.9, "plasma_energy_eV": 1.5, "plasma_energy_by_axis_eV": {"a": 1.5, "c": 1.6}, "root_mean_square_fermi_speed_1e6_m_per_s": 0.19, "states_of_both_spins_at_fermi_level_per_eV_per_atom": 0.37, "electron_phonon_coupling_lambda": 0.28, "transport_electron_phonon_coupling": 0.29, "phonon_energy_below_which_half_of_the_transport_coupling_lies_meV": 15, "phonon_energy_below_which_half_of_the_resistivity_at_77K_lies_meV": 14}, "ground_state": {"method": "r²SCAN", "program": "dft", "energy_above_hull_meV_per_atom": 109, "magnetic_order": "none"}, "notes_on_the_results": {"notes": ["The values aren't for the structure given, but for the one to which it relaxes again in PBEsol without spin–orbit coupling, where its volume is 1.5% smaller.", "The density of states is averaged over much less than 0.1 eV, and a mean over that range differs from it.", "In μΩ cm, the resistivity is 1207 times the transport coupling, λ_tr, over the square of the plasma energy in eV, times 0.95 for how fully 300 K excites the phonons, and times 1.02 for the rest: the current favours the states that scatter least, and the bands change within kT of the Fermi level. The rise with temperature and the value at 77 K are by Ziman's formula, which at 77 K lay 10 to 80% above the full Boltzmann equation in our tests.", "The wire is a square one along c, the best of three directions at right angles, whose walls scatter every electron diffusely. Wires in other directions may differ: in our two tests on cubic metals, they gave up to 7% more in NiAl, and about twice as much in ReO₃.", "The mean free path isn't scaled to the converged plasma energy, and its convergence with the mesh for the Fermi surface wasn't checked. With an eighth of the points on the mesh for the Fermi surface, the resistivity comes out 1% lower, and the wire's differs by 1%. The full mesh's density of states is within 3% of the converged one. The phonons' own mesh wasn't refined. At q = (0.5, 0, 0) and q = (0.5, 0, 0.5) in the reciprocal axes of the cell that is given, where a distortion would double the primitive cell, the phonons are merely interpolated, so an instability there could be missed.", "The remaining notes are on the crystal's structure and ground state.", "The crystal lies 109 meV per atom above another structure of this formula, one built by analogy with a form of Ta₄CoNi, in space group I422."]}, "run_times": {"this_property": ["PBEsol single point, 2 runs (12 atoms): 12 s (48 k-points) and 22 s (448 k-points) on 4 vCPUs (Intel Xeon).", "PBEsol relaxation (12 atoms, 200 k-points, 6 steps): 43 s on 4 vCPUs (Intel Xeon).", "PBEsol+SOC DFPT electron–phonon coupling with its ground state, Boltzmann resistivity and Eliashberg equations (12 atoms, 216 k-points, 8-point q-mesh, 4,096-point fine k- and q-mesh): 4.0 h on 60 vCPUs (Intel Xeon).", "Together these used 238 vCPU-hours."]}}